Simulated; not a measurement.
{"material": "amorphous SiO₂/largely crystalline HfO₂ with an oxide layer of 75% La and 25% P", "family": "dipole layers between amorphous silica and largely crystalline hafnia", "design": {"dopant": "La", "codopant": "P", "share": 25}, "added_cations_1e14_per_cm2": {"La": 5.44, "P": 1.81}, "method": "Learned potentials made this structure. NEP89 quenched the two films, and PET-MAD relaxed them, and then, with every mass set to 25 u, melted the middle of the stack at 5000 K, held it at 3200 K for 4.5 ps, cooled it to 1400 K in 9 ps and then to 100 K, and relaxed it. r²SCAN at 500 eV (PAW, Γ point, dipole correction) then relaxed it for up to 12 steps, towards 0.12 eV/Å. Atoms tagged 0 stayed where the potentials put them, and those tagged 2 moved as one body. The undoped stacks' and crystalline oxides' values were calculated beforehand in the DFT code, with the same PAW files. A threshold shift is the vacuum step of a blank, which is the same stack with a layer of HfO₂, less this stack's. In trials with P alone, no chain of bonds joined the silica to the hafnia in 3 of 16 cells. The shift of such a cell is that of two separate faces with the oxide between them, and not of a bonded gate stack.", "check_against_measurements": "This method missed its check: for six elements, differences between mean shifts were 0.32 V off, where 0.25 was allowed and predicting no change gives 0.44. That supports a large change's direction, and not its size. The other quantities are unchecked. No measured shift was compared for P.", "limits": "There is no silicon channel, gate metal or fixed charge, and the layer was put at the interface by hand. The potentials have no explicit long-range electrostatics. PET-MAD's energies favour large dipoles more than r²SCAN's do, so it probably exaggerates differences between layers. The slab's free faces can set its gap. The melt's height is fixed by an assumed volume for each oxide, which the added thickness mostly repeats.", "note": "This is one small glass. Its step scatters from glass to glass by 0.6 to 1.2 V, depending on the layer, so only the mean of many is a prediction. A state's shares are as the DFT code divides it among the atoms, and another division would give other shares.", "zero_of_the_shifts": "The blank only adds HfO₂ to HfO₂, which should shift nothing, yet its vacuum step lies 0.26 ± 0.05 V from that of the stack with no layer, for an unknown cause. So the zero of these shifts is unsure by about that much, and those from the blank were mostly more negative than the measured ones.", "threshold_shift_of_all_cells_V": {"mean": -0.515, "standard_error": 0.074, "cells": 128, "mean_from_the_stack_with_no_layer": -0.25}, "r2SCAN": {"vacuum_step_hafnia_less_silica_eV": -0.568, "slab_gap_eV": 4.059, "highest_filled_state_shares": {"O": 0.93, "Si": 0.01, "Hf": 0.01, "La": 0.05, "P": 0.0}, "lowest_empty_state_shares": {"O": 0.51, "Si": 0.05, "Hf": 0.14, "La": 0.29, "P": 0.0}, "threshold_shift_V": -0.815, "largest_force_left_eV_per_angstrom": 0.07, "dopants": {"La": {"effective_coordination_number": 5.1, "oxygen_bond_angstrom": 2.418, "share_of_its_oxygens_on_Si": 0.38, "share_of_its_oxygens_on_Hf": 0.42}, "P": {"effective_coordination_number": 3.98, "oxygen_bond_angstrom": 1.545, "share_of_its_oxygens_on_Si": 0.0, "share_of_its_oxygens_on_Hf": 0.38}}, "Si_O_Si_bridges": 44, "oxygens_on_one_Si": 8, "O_O_bonds": 0}, "structure_from_the_learned_potentials": {"cell_angstrom": [10.5, 10.5, 30.0], "elements": "O O O O O O O O Si O Si O O O Si O Si O O Si O Si O O Si Si Si O O O Si O O O Si O Si O O O Si O O O O O O O O Si Si Si Si O Si O O O O Si O O Si O Si O Si O O O Si Si Hf O O Hf Hf O O O O Hf O O O O O Hf O Hf O O O O Hf O O Hf O Hf O Hf O O O O O O Hf O O O O Hf Hf Hf O Hf O O Hf O O O Hf O Hf O O O Hf Hf O O Hf O Hf O O O Hf O Hf O O O La La O P P La O O O La O La La O O O O O O O", "tags": "0010101011011011001010000001111001010101011010001010001011110011101010112121222212122121111211212112121222112222121121221121221221221121111212111111111111111111111111", "positions_angstrom": [[5.346, 7.885, 5.65], [6.791, 5.822, 6.051], [8.16, 9.09, 9.804], [0.037, 2.566, 6.866], [5.239, 5.681, 11.537], [3.437, 4.273, 8.285], [7.712, 4.797, 12.294], [1.665, 0.792, 5.898], [5.02, 7.277, 11.778], [7.903, 1.053, 10.649], [1.586, 2.216, 6.66], [7.027, 4.754, 9.783], [1.75, 9.518, 10.667], [2.336, 8.826, 7.396], [8.411, 0.153, 9.391], [3.322, 2.056, 12.189], [7.77, 0.373, 6.499], [4.191, 5.452, 6.027], [5.763, 3.21, 11.719], [1.474, 7.513, 7.873], [6.568, 5.95, 19.09], [8.383, 5.905, 6.32], [7.542, 0.557, 8.094], [5.347, 9.317, 7.847], [9.937, 8.491, 6.11], [5.214, 8.133, 8.961], [2.143, 9.734, 6.035], [1.913, 3.235, 10.374], [6.997, 1.738, 16.373], [3.769, 8.656, 9.433], [0.396, 10.343, 10.729], [5.153, 6.782, 8.046], [8.458, 3.424, 8.186], [5.476, 0.694, 11.647], [2.932, 2.97, 9.1], [5.555, 7.789, 13.167], [5.375, 6.476, 6.449], [8.584, 7.158, 11.634], [8.534, 5.994, 7.945], [3.371, 7.509, 11.633], [9.028, 3.075, 6.688], [7.453, 9.542, 12.33], [9.514, 5.051, 10.314], [8.937, 9.77, 6.2], [10.224, 5.468, 12.932], [9.098, 7.178, 5.574], [3.725, 9.862, 5.594], [1.899, 6.135, 7.093], [10.066, 0.256, 9.376], [8.52, 4.809, 9.056], [8.532, 6.018, 16.96], [2.922, 4.879, 6.854], [5.168, 9.394, 6.218], [10.449, 7.977, 7.565], [8.478, 8.709, 11.36], [0.84, 8.941, 5.331], [5.866, 7.89, 10.436], [0.758, 1.179, 11.564], [7.58, 1.474, 13.228], [1.773, 2.474, 11.844], [6.382, 10.398, 5.785], [2.355, 1.893, 8.047], [2.605, 8.177, 10.376], [4.261, 2.276, 9.759], [7.06, 0.605, 11.982], [8.192, 1.866, 5.991], [4.676, 2.065, 11.3], [2.261, 3.598, 6.062], [1.633, 7.228, 9.472], [8.988, 4.465, 5.836], [9.12, 5.609, 11.843], [6.421, 4.641, 11.273], [3.931, 2.461, 24.244], [9.323, 2.002, 19.168], [2.642, 4.214, 24.614], [5.398, 7.638, 19.417], [1.265, 4.213, 23.144], [0.143, 9.463, 22.847], [7.923, 5.956, 22.653], [7.917, 9.458, 22.652], [1.578, 9.457, 18.872], [3.928, 9.461, 24.244], [9.201, 6.086, 18.537], [5.396, 5.962, 22.846], [5.082, 7.711, 24.665], [6.706, 7.667, 21.039], [2.669, 9.461, 22.661], [5.246, 4.32, 18.892], [4.678, 6.862, 15.904], [0.328, 4.267, 19.197], [4.251, 2.534, 18.77], [7.887, 7.71, 24.605], [6.936, 2.917, 18.77], [4.037, 6.172, 18.844], [1.264, 7.714, 23.146], [9.657, 9.805, 19.756], [2.636, 0.711, 24.615], [2.924, 9.467, 20.507], [1.285, 6.071, 19.038], [3.933, 5.961, 24.242], [9.175, 7.566, 20.653], [6.516, 4.213, 23.139], [4.009, 0.645, 20.508], [10.328, 7.714, 24.669], [5.084, 4.212, 24.666], [2.639, 7.714, 24.617], [9.212, 2.754, 15.147], [1.534, 4.272, 20.976], [9.176, 9.461, 24.236], [2.673, 5.965, 22.66], [0.146, 2.464, 22.848], [5.392, 9.463, 22.849], [4.026, 4.289, 20.567], [9.178, 2.462, 24.237], [8.597, 2.679, 17.232], [0.455, 0.722, 19.163], [5.079, 0.712, 24.668], [3.038, 2.446, 20.464], [7.886, 0.714, 24.601], [10.326, 0.712, 24.665], [0.11, 7.834, 19.294], [9.26, 4.258, 20.481], [7.889, 4.215, 24.614], [6.736, 9.216, 18.95], [6.509, 0.713, 23.136], [7.92, 2.47, 22.653], [7.912, 9.36, 20.547], [0.148, 5.964, 22.852], [10.33, 4.211, 24.667], [1.452, 0.661, 20.97], [1.263, 0.713, 23.144], [9.178, 5.96, 24.239], [1.061, 2.962, 13.184], [6.725, 4.217, 21.027], [6.512, 7.713, 23.135], [1.45, 7.776, 20.94], [2.801, 6.0, 20.519], [4.025, 7.719, 20.909], [1.519, 2.501, 19.097], [2.671, 2.459, 22.662], [8.014, 5.898, 20.468], [5.393, 2.463, 22.848], [7.897, 2.613, 20.526], [7.428, 7.153, 16.683], [9.89, 9.508, 11.716], [9.703, 6.127, 15.87], [5.469, 0.645, 18.138], [6.501, 8.463, 15.156], [10.383, 3.731, 17.348], [10.298, 9.653, 16.358], [4.286, 5.362, 15.727], [9.866, 1.109, 13.862], [4.927, 4.762, 14.469], [7.109, 0.745, 20.911], [4.093, 9.081, 18.735], [0.535, 4.638, 14.986], [2.751, 5.35, 15.729], [6.782, 3.314, 14.679], [3.063, 8.425, 16.739], [10.241, 0.532, 17.14], [4.825, 9.699, 16.227], [1.165, 9.608, 15.653], [4.883, 4.493, 16.882], [7.825, 4.502, 16.752], [10.17, 8.481, 17.341], [9.168, 9.728, 15.312]]}, "structure_after_r2SCAN": {"cell_angstrom": [10.5, 10.5, 30.0], "elements": "O O O O O O O O Si O Si O O O Si O Si O O Si O Si O O Si Si Si O O O Si O O O Si O Si O O O Si O O O O O O O O Si Si Si Si O Si O O O O Si O O Si O Si O Si O O O Si Si Hf O O Hf Hf O O O O Hf O O O O O Hf O Hf O O O O Hf O O Hf O Hf O Hf O O O O O O Hf O O O O Hf Hf Hf O Hf O O Hf O O O Hf O Hf O O O Hf Hf O O Hf O Hf O O O Hf O Hf O O O La La O P P La O O O La O La La O O O O O O O", "tags": "0010101011011011001010000001111001010101011010001010001011110011101010112121222212122121111211212112121222112222121121221121221221221121111212111111111111111111111111", "positions_angstrom": [[5.346, 7.885, 5.65], [6.791, 5.822, 6.051], [8.176, 9.12, 9.784], [0.037, 2.566, 6.866], [5.226, 5.723, 11.469], [3.437, 4.273, 8.285], [7.702, 4.856, 12.249], [1.665, 0.792, 5.898], [5.02, 7.313, 11.751], [7.954, 1.096, 10.625], [1.586, 2.216, 6.66], [7.019, 4.759, 9.749], [1.772, 9.531, 10.633], [2.336, 8.826, 7.396], [8.44, 0.177, 9.377], [3.351, 2.044, 12.158], [7.77, 0.373, 6.499], [4.191, 5.452, 6.027], [5.749, 3.259, 11.698], [1.474, 7.513, 7.873], [6.653, 6.249, 18.773], [8.383, 5.905, 6.32], [7.542, 0.557, 8.094], [5.347, 9.317, 7.847], [9.937, 8.491, 6.11], [5.214, 8.133, 8.961], [2.143, 9.734, 6.035], [1.928, 3.267, 10.359], [7.035, 1.996, 16.176], [3.756, 8.622, 9.408], [0.424, 10.362, 10.694], [5.153, 6.782, 8.046], [8.458, 3.424, 8.186], [5.513, 0.713, 11.574], [2.932, 2.97, 9.1], [5.572, 7.884, 13.096], [5.375, 6.476, 6.449], [8.587, 7.194, 11.597], [8.534, 5.994, 7.945], [3.364, 7.524, 11.634], [9.028, 3.075, 6.688], [7.484, 9.596, 12.304], [9.52, 5.056, 10.288], [8.937, 9.77, 6.2], [10.269, 5.51, 12.821], [9.098, 7.178, 5.574], [3.725, 9.862, 5.594], [1.899, 6.135, 7.093], [10.093, 0.273, 9.337], [8.52, 4.809, 9.056], [8.644, 6.278, 16.681], [2.922, 4.879, 6.854], [5.168, 9.394, 6.218], [10.449, 7.977, 7.565], [8.501, 8.748, 11.34], [0.84, 8.941, 5.331], [5.879, 7.925, 10.418], [0.8, 1.205, 11.511], [7.552, 1.556, 13.18], [1.816, 2.491, 11.812], [6.382, 10.398, 5.785], [2.355, 1.893, 8.047], [2.6, 8.171, 10.372], [4.273, 2.284, 9.731], [7.09, 0.66, 11.95], [8.192, 1.866, 5.991], [4.702, 2.08, 11.268], [2.261, 3.598, 6.062], [1.623, 7.224, 9.467], [8.988, 4.465, 5.836], [9.122, 5.65, 11.794], [6.406, 4.684, 11.232], [3.989, 2.758, 23.93], [9.408, 2.282, 18.925], [2.7, 4.511, 24.3], [5.462, 7.92, 19.084], [1.324, 4.51, 22.83], [0.201, 9.76, 22.533], [7.981, 6.253, 22.339], [7.976, 9.755, 22.338], [1.654, 9.764, 18.532], [3.986, 9.758, 23.93], [9.287, 6.353, 18.268], [5.454, 6.259, 22.532], [5.14, 8.008, 24.351], [6.758, 7.965, 20.716], [2.728, 9.758, 22.347], [5.333, 4.599, 18.682], [4.755, 7.204, 15.829], [0.387, 4.558, 18.935], [4.315, 2.84, 18.498], [7.946, 8.007, 24.291], [7.016, 3.2, 18.493], [4.12, 6.407, 18.598], [1.323, 8.011, 22.832], [9.733, 10.088, 19.466], [2.695, 1.008, 24.301], [2.993, 9.751, 20.19], [1.355, 6.355, 18.762], [3.991, 6.258, 23.928], [9.235, 7.859, 20.358], [6.575, 4.51, 22.825], [4.066, 0.929, 20.209], [10.386, 8.011, 24.355], [5.142, 4.509, 24.352], [2.698, 8.011, 24.303], [9.247, 2.995, 14.937], [1.587, 4.551, 20.675], [9.234, 9.758, 23.922], [2.731, 6.262, 22.346], [0.204, 2.761, 22.534], [5.45, 9.76, 22.535], [4.079, 4.563, 20.33], [9.236, 2.759, 23.923], [8.674, 2.923, 16.989], [0.526, 1.004, 18.861], [5.137, 1.01, 24.354], [3.087, 2.733, 20.165], [7.944, 1.011, 24.287], [10.384, 1.009, 24.351], [0.176, 8.115, 19.015], [9.31, 4.551, 20.202], [7.947, 4.512, 24.3], [6.82, 9.489, 18.622], [6.567, 1.01, 22.822], [7.978, 2.767, 22.339], [7.975, 9.65, 20.234], [0.207, 6.261, 22.538], [10.389, 4.508, 24.353], [1.508, 0.951, 20.659], [1.321, 1.01, 22.83], [9.236, 6.257, 23.925], [1.126, 3.019, 13.135], [6.764, 4.513, 20.704], [6.57, 8.01, 22.821], [1.518, 8.092, 20.63], [2.877, 6.286, 20.22], [4.096, 8.016, 20.593], [1.587, 2.783, 18.786], [2.729, 2.756, 22.348], [8.075, 6.197, 20.16], [5.452, 2.76, 22.534], [7.962, 2.9, 20.232], [7.547, 7.414, 16.404], [9.919, 9.532, 11.677], [9.858, 6.387, 15.643], [5.537, 0.94, 17.882], [6.586, 8.777, 14.961], [10.461, 3.973, 17.094], [10.231, 9.906, 16.091], [4.39, 5.711, 15.552], [9.898, 1.294, 13.754], [5.043, 5.182, 14.271], [7.164, 1.028, 20.593], [4.153, 9.363, 18.418], [0.665, 4.815, 14.858], [2.858, 5.673, 15.519], [6.782, 3.582, 14.534], [3.073, 8.842, 16.388], [10.169, 0.795, 16.86], [4.829, 10.078, 15.913], [1.028, 9.971, 15.26], [4.994, 4.774, 16.643], [7.929, 4.77, 16.483], [10.249, 8.741, 17.066], [9.029, 9.91, 15.137]]}, "run_times": ["melt and quench of 2 cells with the learned potential PET-MAD, 64 runs (166 atoms): 2,518 to 6,995 s each on 4 vCPUs (AMD EPYC, Intel Xeon).", "r²SCAN relaxation, 128 runs (166 atoms): 120 to 967 s each on 16 vCPUs (AMD EPYC, Intel Xeon).", "HSE06 single point, 4 runs (166 atoms): 465 to 1,938 s each on 16 vCPUs (AMD EPYC, Intel Xeon)."]}